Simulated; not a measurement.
{"series": "XPS lines: the O vacancy in a stack of amorphous HfO₂ on amorphous In₃GaZn₂O₈, by its depth at interface 2, amorphous In₃GaZn₂O₈ over amorphous HfO₂", "what_changes": "its depth. The atom with the hole differs too, as each member says", "about": "These values are gathered from the members' own records, and the series may have further members that aren't given here. A pair of members is compared in the methods that have both. The methods disagree on it if two put it in opposite orders, each by more than any stated margin, and it's otherwise too close to tell if one is within that margin. Signs are counted likewise. A percentage is null where the mean size is within the margin. Agreement between methods doesn't show that they're right.", "quantities": [{"quantity": "the change that the defect makes in an atom's Hf 4f binding energy, in eV, with the defect in charge +2", "methods_and_checks": ["XPS binding energies by ΔSCF in VASP 6.6.1, with plane waves to 420 eV and PAW potentials, in the screened hybrid HSE06, the meta-GGA r²SCAN and the GGA PBEsol, each self-consistent. A binding energy is the total energy with one core electron taken from one atom, less the ground state's, with the atoms held. The valence electrons relax about the hole. The hole is spherical and has no spin, and the other core electrons are frozen, so there are no multiplets, spin–orbit splittings, satellites or widths. The structures were relaxed beforehand in our DFT code's HSE06. The runs have the one k-point (¼, ¼, ¼). The electron leaves the cell, and the hole's periodic images are removed by this study's own solution of Komsa and Pasquarello's model, with the layers' calculated optical permittivities. That leaves a lone hole at its nearest interface, with the thick layer on each side going on for ever, and with any layer of under 8.5 Å between them as it is. No layer has free carriers. The defect has the lowest form that a search found near its site, from starts that were built by rule or proposed by learned potentials. It's named as it was built, and its bonds show what it became. Only a few of the added and near atoms have a hole. Most near ones were picked for a bond to an added atom or for the largest change of their potential in our DFT code, so they aren't typical. Each charge has the spin that a search for lower electronic states found in our DFT code, and keeps it with the hole. Of the charges that stayed at the defect, those given are up to three that HSE06 has lowest as the Fermi level crosses the upper half of the gap of amorphous In₃GaZn₂O₈, with the one at its top, and the neutral one of a bare O vacancy. None under −4 was tried, and those over +4 only for some impurities and added protons. The defect's own images are removed by that model too, with static permittivities, and its cell is lined up with the clean stack at the far atoms. Each binding energy is calculated as a difference from the same line in a gas. A shift uses no measured value. The valence edge of amorphous In₃GaZn₂O₈ is its bulk's, at the layer's middle in the clean stack, in each functional's own bands, and a crystal's includes spin–orbit coupling. Its distance from this cell's last filled level is our DFT code's, with r²SCAN's for PBEsol. A measurement from the Fermi level is higher by that level's height over the edge. Against measurements, this study's HSE06 values (r²SCAN's at metals) were off on average by 0.32 eV (28.4%) in 55 shifts of atoms at interfaces or defects (with the right sign in 50 of the 51 of 0.3 eV or more), 0.33 eV (12.1%) in 16 shifts between layers (with the right sign in 16 of the 16 of 0.3 eV or more) and 0.42 eV (42% of a typical shift of 1 eV) in 38 lines counted from another element's or from a metal's Fermi level. Our marks are 25% with nine right signs in ten for each of the first two groups, and 0.5 eV for the third. By those, the first misses. Without GeO₂'s values, whose miss led us to change Ge's PAW file, the first group was 0.29 eV (26.6%) off, and the first misses. 49 more measured values have no calculated one. A measured peak's assignment to a bonding is itself often inferred, and some were measured on another shell, as Ga's and Ge's 3d. As a test of the frozen core, HSE06's shifts between gas molecules were set against all-electron ΔSCF in PySCF: Hf 4f was, on average over 3 shifts, 0.29 eV (21%) too large. Each value is one atom's, in one small model, and atoms of one bonding differ by a few tenths of an eV in a glass. The core is frozen but for the hole."], "members": [{"member": "a vacancy of O (built at O254), 5.5 Å into the amorphous HfO₂ from interface 2: Hf166, 3.1 Å from the defect's centre, with bonds to six O", "note": "With the defect in charge +2, O92 lies 1.7 Å from its own site in the clean stack; 6 bonds beyond the defect's own atoms have formed or broken, so the changes include a rearrangement of the stack. Going by the potential at this atom in our DFT code's HSE06, a cell of twice the area would add +0.13 eV to its line.", "HSE06": 0.72, "r²SCAN": 0.67}, {"member": "a vacancy of O (built at O254), 5.5 Å into the amorphous HfO₂ from interface 2: Hf167, 2.2 Å from the defect's centre, with bonds to six O", "note": "With the defect in charge +2, O92 lies 1.7 Å from its own site in the clean stack; 6 bonds beyond the defect's own atoms have formed or broken, so the changes include a rearrangement of the stack.", "HSE06": 0.69, "PBEsol": 0.57}, {"member": "a vacancy of O (built at O62), 0.7 Å into the amorphous In₃GaZn₂O₈ from interface 2: Hf169, 2.3 Å from the defect's centre, with bonds to six O", "HSE06": 0.51, "r²SCAN": 0.46, "PBEsol": 0.42}, {"member": "a vacancy of O (built at O231), 1.6 Å into the amorphous In₃GaZn₂O₈ from interface 2: Hf152, 2.5 Å from the defect's centre, with bonds to six O", "note": "With the defect in charge +2, 5 bonds beyond the defect's own atoms have formed or broken, so the changes include a rearrangement of the stack.", "HSE06": 0.33, "r²SCAN": 0.28, "PBEsol": 0.25}]}, {"quantity": "the change that the defect makes in an atom's Hf 4f binding energy, in eV, with the defect in charge 0", "methods_and_checks": ["XPS binding energies by ΔSCF in VASP 6.6.1, with plane waves to 420 eV and PAW potentials, in the screened hybrid HSE06, the meta-GGA r²SCAN and the GGA PBEsol, each self-consistent. A binding energy is the total energy with one core electron taken from one atom, less the ground state's, with the atoms held. The valence electrons relax about the hole. The hole is spherical and has no spin, and the other core electrons are frozen, so there are no multiplets, spin–orbit splittings, satellites or widths. The structures were relaxed beforehand in our DFT code's HSE06. The runs have the one k-point (¼, ¼, ¼). The electron leaves the cell, and the hole's periodic images are removed by this study's own solution of Komsa and Pasquarello's model, with the layers' calculated optical permittivities. That leaves a lone hole at its nearest interface, with the thick layer on each side going on for ever, and with any layer of under 8.5 Å between them as it is. No layer has free carriers. The defect has the lowest form that a search found near its site, from starts that were built by rule or proposed by learned potentials. It's named as it was built, and its bonds show what it became. Only a few of the added and near atoms have a hole. Most near ones were picked for a bond to an added atom or for the largest change of their potential in our DFT code, so they aren't typical. Each charge has the spin that a search for lower electronic states found in our DFT code, and keeps it with the hole. Of the charges that stayed at the defect, those given are up to three that HSE06 has lowest as the Fermi level crosses the upper half of the gap of amorphous In₃GaZn₂O₈, with the one at its top, and the neutral one of a bare O vacancy. None under −4 was tried, and those over +4 only for some impurities and added protons. The defect's own images are removed by that model too, with static permittivities, and its cell is lined up with the clean stack at the far atoms. Each binding energy is calculated as a difference from the same line in a gas. A shift uses no measured value. The valence edge of amorphous In₃GaZn₂O₈ is its bulk's, at the layer's middle in the clean stack, in each functional's own bands, and a crystal's includes spin–orbit coupling. Its distance from this cell's last filled level is our DFT code's, with r²SCAN's for PBEsol. A measurement from the Fermi level is higher by that level's height over the edge. Against measurements, this study's HSE06 values (r²SCAN's at metals) were off on average by 0.32 eV (28.4%) in 55 shifts of atoms at interfaces or defects (with the right sign in 50 of the 51 of 0.3 eV or more), 0.33 eV (12.1%) in 16 shifts between layers (with the right sign in 16 of the 16 of 0.3 eV or more) and 0.42 eV (42% of a typical shift of 1 eV) in 38 lines counted from another element's or from a metal's Fermi level. Our marks are 25% with nine right signs in ten for each of the first two groups, and 0.5 eV for the third. By those, the first misses. Without GeO₂'s values, whose miss led us to change Ge's PAW file, the first group was 0.29 eV (26.6%) off, and the first misses. 49 more measured values have no calculated one. A measured peak's assignment to a bonding is itself often inferred, and some were measured on another shell, as Ga's and Ge's 3d. As a test of the frozen core, HSE06's shifts between gas molecules were set against all-electron ΔSCF in PySCF: Hf 4f was, on average over 3 shifts, 0.29 eV (21%) too large. Each value is one atom's, in one small model, and atoms of one bonding differ by a few tenths of an eV in a glass. The core is frozen but for the hole."], "members": [{"member": "a vacancy of O (built at O254), 5.5 Å into the amorphous HfO₂ from interface 2: Hf166, 3.2 Å from the defect's centre, with bonds to six O", "r²SCAN": -0.3}, {"member": "a vacancy of O (built at O254), 5.5 Å into the amorphous HfO₂ from interface 2: Hf167, 2.1 Å from the defect's centre, with bonds to six O"}, {"member": "a vacancy of O (built at O62), 0.7 Å into the amorphous In₃GaZn₂O₈ from interface 2: Hf169, 2.4 Å from the defect's centre, with bonds to six O", "HSE06": -0.08, "r²SCAN": -0.08, "PBEsol": -0.06}, {"member": "a vacancy of O (built at O231), 1.6 Å into the amorphous In₃GaZn₂O₈ from interface 2: Hf152, 2.4 Å from the defect's centre, with bonds to six O", "HSE06": -0.27, "r²SCAN": -0.24, "PBEsol": -0.14}]}, {"quantity": "the change that the defect makes in an atom's O 1s binding energy, in eV, with the defect in charge +2", "methods_and_checks": ["XPS binding energies by ΔSCF in VASP 6.6.1, with plane waves to 420 eV and PAW potentials, in the screened hybrid HSE06, the meta-GGA r²SCAN and the GGA PBEsol, each self-consistent. A binding energy is the total energy with one core electron taken from one atom, less the ground state's, with the atoms held. The valence electrons relax about the hole. The hole is spherical and has no spin, and the other core electrons are frozen, so there are no multiplets, spin–orbit splittings, satellites or widths. The structures were relaxed beforehand in our DFT code's HSE06. The runs have the one k-point (¼, ¼, ¼). The electron leaves the cell, and the hole's periodic images are removed by this study's own solution of Komsa and Pasquarello's model, with the layers' calculated optical permittivities. That leaves a lone hole at its nearest interface, with the thick layer on each side going on for ever, and with any layer of under 8.5 Å between them as it is. No layer has free carriers. The defect has the lowest form that a search found near its site, from starts that were built by rule or proposed by learned potentials. It's named as it was built, and its bonds show what it became. Only a few of the added and near atoms have a hole. Most near ones were picked for a bond to an added atom or for the largest change of their potential in our DFT code, so they aren't typical. Each charge has the spin that a search for lower electronic states found in our DFT code, and keeps it with the hole. Of the charges that stayed at the defect, those given are up to three that HSE06 has lowest as the Fermi level crosses the upper half of the gap of amorphous In₃GaZn₂O₈, with the one at its top, and the neutral one of a bare O vacancy. None under −4 was tried, and those over +4 only for some impurities and added protons. The defect's own images are removed by that model too, with static permittivities, and its cell is lined up with the clean stack at the far atoms. Each binding energy is calculated as a difference from the same line in a gas, and put on an absolute scale by the measured O 1s at 539.9 eV in H₂O (as given in Huang, J. Chem. Theory Comput., 20, 7990, 2024). A shift uses no measured value. The valence edge of amorphous In₃GaZn₂O₈ is its bulk's, at the layer's middle in the clean stack, in each functional's own bands, and a crystal's includes spin–orbit coupling. Its distance from this cell's last filled level is our DFT code's, with r²SCAN's for PBEsol. A measurement from the Fermi level is higher by that level's height over the edge. Against measurements, this study's HSE06 values (r²SCAN's at metals) were off on average by 0.32 eV (28.4%) in 55 shifts of atoms at interfaces or defects (with the right sign in 50 of the 51 of 0.3 eV or more), 0.33 eV (12.1%) in 16 shifts between layers (with the right sign in 16 of the 16 of 0.3 eV or more) and 0.42 eV (42% of a typical shift of 1 eV) in 38 lines counted from another element's or from a metal's Fermi level. Our marks are 25% with nine right signs in ten for each of the first two groups, and 0.5 eV for the third. By those, the first misses. Without GeO₂'s values, whose miss led us to change Ge's PAW file, the first group was 0.29 eV (26.6%) off, and the first misses. 49 more measured values have no calculated one. A measured peak's assignment to a bonding is itself often inferred, and some were measured on another shell, as Ga's and Ge's 3d. Of the shifts in the first two groups, O's 12 were 0.50 eV (32.1%) off. As a test of the frozen core, HSE06's shifts between gas molecules were set against all-electron ΔSCF in PySCF: O 1s was, on average over 15 shifts, 0.02 eV (1%) off. Each value is one atom's, in one small model, and atoms of one bonding differ by a few tenths of an eV in a glass. The core is frozen but for the hole."], "members": [{"member": "a vacancy of O (built at O254), 5.5 Å into the amorphous HfO₂ from interface 2: O216, 2.3 Å from the defect's centre, with bonds to three Hf", "note": "With the defect in charge +2, O92 lies 1.7 Å from its own site in the clean stack; 6 bonds beyond the defect's own atoms have formed or broken, so the changes include a rearrangement of the stack. Going by the potential at this atom in our DFT code's HSE06, a cell of twice the area would add -0.12 eV to its line.", "HSE06": 0.45, "r²SCAN": 0.42, "PBEsol": 0.37}, {"member": "a vacancy of O (built at O254), 5.5 Å into the amorphous HfO₂ from interface 2: O92, 1.3 Å from the defect's centre, with bonds to three Hf", "note": "With the defect in charge +2, O92 lies 1.7 Å from its own site in the clean stack; 6 bonds beyond the defect's own atoms have formed or broken, so the changes include a rearrangement of the stack.", "HSE06": 1.11, "r²SCAN": 1.04, "PBEsol": 0.99}, {"member": "a vacancy of O (built at O62), 0.7 Å into the amorphous In₃GaZn₂O₈ from interface 2: O244, 1.9 Å from the defect's centre, with bonds to two Hf and one In", "HSE06": 0.76, "r²SCAN": 0.71, "PBEsol": 0.61}, {"member": "a vacancy of O (built at O62), 0.7 Å into the amorphous In₃GaZn₂O₈ from interface 2: O98, 2.3 Å from the defect's centre, with bonds to two Hf and one In", "HSE06": 0.78, "r²SCAN": 0.74, "PBEsol": 0.66}, {"member": "a vacancy of O (built at O231), 1.6 Å into the amorphous In₃GaZn₂O₈ from interface 2: O233, 2.2 Å from the defect's centre, with bonds to two In, one Ga and one Hf", "note": "With the defect in charge +2, 5 bonds beyond the defect's own atoms have formed or broken, so the changes include a rearrangement of the stack.", "HSE06": 0.98, "r²SCAN": 0.91, "PBEsol": 0.83}], "agreement": {"margin": 0.1, "all methods": {"on_each_member's_sign": {"agree": 5, "disagree": 0}, "on_each_pair's_order": {"agree": 9, "disagree": 0, "too_close_to_tell": 1}}, "r²SCAN against HSE06": {"on_each_member's_sign": {"agree": 5, "disagree": 0}, "on_each_pair's_order": {"agree": 9, "disagree": 0, "too_close_to_tell": 1}, "mean_difference": -0.052, "mean_absolute_difference_as_percent_of_the_mean_size": 6.4, "mean_absolute_difference_in_changes_between_members_as_percent_of_their_mean_size": 7.1}, "PBEsol against HSE06": {"on_each_member's_sign": {"agree": 5, "disagree": 0}, "on_each_pair's_order": {"agree": 9, "disagree": 0, "too_close_to_tell": 1}, "mean_difference": -0.124, "mean_absolute_difference_as_percent_of_the_mean_size": 15.2, "mean_absolute_difference_in_changes_between_members_as_percent_of_their_mean_size": 11.0}}}, {"quantity": "the change that the defect makes in an atom's O 1s binding energy, in eV, with the defect in charge 0", "methods_and_checks": ["XPS binding energies by ΔSCF in VASP 6.6.1, with plane waves to 420 eV and PAW potentials, in the screened hybrid HSE06, the meta-GGA r²SCAN and the GGA PBEsol, each self-consistent. A binding energy is the total energy with one core electron taken from one atom, less the ground state's, with the atoms held. The valence electrons relax about the hole. The hole is spherical and has no spin, and the other core electrons are frozen, so there are no multiplets, spin–orbit splittings, satellites or widths. The structures were relaxed beforehand in our DFT code's HSE06. The runs have the one k-point (¼, ¼, ¼). The electron leaves the cell, and the hole's periodic images are removed by this study's own solution of Komsa and Pasquarello's model, with the layers' calculated optical permittivities. That leaves a lone hole at its nearest interface, with the thick layer on each side going on for ever, and with any layer of under 8.5 Å between them as it is. No layer has free carriers. The defect has the lowest form that a search found near its site, from starts that were built by rule or proposed by learned potentials. It's named as it was built, and its bonds show what it became. Only a few of the added and near atoms have a hole. Most near ones were picked for a bond to an added atom or for the largest change of their potential in our DFT code, so they aren't typical. Each charge has the spin that a search for lower electronic states found in our DFT code, and keeps it with the hole. Of the charges that stayed at the defect, those given are up to three that HSE06 has lowest as the Fermi level crosses the upper half of the gap of amorphous In₃GaZn₂O₈, with the one at its top, and the neutral one of a bare O vacancy. None under −4 was tried, and those over +4 only for some impurities and added protons. The defect's own images are removed by that model too, with static permittivities, and its cell is lined up with the clean stack at the far atoms. Each binding energy is calculated as a difference from the same line in a gas, and put on an absolute scale by the measured O 1s at 539.9 eV in H₂O (as given in Huang, J. Chem. Theory Comput., 20, 7990, 2024). A shift uses no measured value. The valence edge of amorphous In₃GaZn₂O₈ is its bulk's, at the layer's middle in the clean stack, in each functional's own bands, and a crystal's includes spin–orbit coupling. Its distance from this cell's last filled level is our DFT code's, with r²SCAN's for PBEsol. A measurement from the Fermi level is higher by that level's height over the edge. Against measurements, this study's HSE06 values (r²SCAN's at metals) were off on average by 0.32 eV (28.4%) in 55 shifts of atoms at interfaces or defects (with the right sign in 50 of the 51 of 0.3 eV or more), 0.33 eV (12.1%) in 16 shifts between layers (with the right sign in 16 of the 16 of 0.3 eV or more) and 0.42 eV (42% of a typical shift of 1 eV) in 38 lines counted from another element's or from a metal's Fermi level. Our marks are 25% with nine right signs in ten for each of the first two groups, and 0.5 eV for the third. By those, the first misses. Without GeO₂'s values, whose miss led us to change Ge's PAW file, the first group was 0.29 eV (26.6%) off, and the first misses. 49 more measured values have no calculated one. A measured peak's assignment to a bonding is itself often inferred, and some were measured on another shell, as Ga's and Ge's 3d. Of the shifts in the first two groups, O's 12 were 0.50 eV (32.1%) off. As a test of the frozen core, HSE06's shifts between gas molecules were set against all-electron ΔSCF in PySCF: O 1s was, on average over 15 shifts, 0.02 eV (1%) off. Each value is one atom's, in one small model, and atoms of one bonding differ by a few tenths of an eV in a glass. The core is frozen but for the hole."], "members": [{"member": "a vacancy of O (built at O254), 5.5 Å into the amorphous HfO₂ from interface 2: O216, 2.4 Å from the defect's centre, with bonds to three Hf", "HSE06": 0.01, "r²SCAN": 0.05}, {"member": "a vacancy of O (built at O254), 5.5 Å into the amorphous HfO₂ from interface 2: O92, 2.9 Å from the defect's centre, with bonds to two Hf", "HSE06": -0.01, "r²SCAN": 0.03}, {"member": "a vacancy of O (built at O62), 0.7 Å into the amorphous In₃GaZn₂O₈ from interface 2: O244, 2.8 Å from the defect's centre, with bonds to three Hf", "HSE06": -0.02, "r²SCAN": -0.02, "PBEsol": 0.0}, {"member": "a vacancy of O (built at O62), 0.7 Å into the amorphous In₃GaZn₂O₈ from interface 2: O98, 2.4 Å from the defect's centre, with bonds to two Hf and one In", "HSE06": 0.16, "r²SCAN": 0.15, "PBEsol": 0.16}, {"member": "a vacancy of O (built at O231), 1.6 Å into the amorphous In₃GaZn₂O₈ from interface 2: O233, 2.4 Å from the defect's centre, with bonds to two In, one Ga and one Hf", "HSE06": 0.21, "r²SCAN": 0.24, "PBEsol": 0.3}], "agreement": {"margin": 0.1, "all methods": {"on_each_member's_sign": {"agree": 2, "disagree": 0, "too_close_to_tell": 3}, "on_each_pair's_order": {"agree": 5, "disagree": 0, "too_close_to_tell": 5}}, "r²SCAN against HSE06": {"on_each_member's_sign": {"agree": 2, "disagree": 0, "too_close_to_tell": 3}, "on_each_pair's_order": {"agree": 5, "disagree": 0, "too_close_to_tell": 5}, "mean_difference": 0.02, "mean_absolute_difference_as_percent_of_the_mean_size": null, "mean_absolute_difference_in_changes_between_members_as_percent_of_their_mean_size": 22.2}, "PBEsol against HSE06": {"on_each_member's_sign": {"agree": 2, "disagree": 0, "too_close_to_tell": 1}, "on_each_pair's_order": {"agree": 2, "disagree": 0, "too_close_to_tell": 1}, "mean_difference": 0.0367, "mean_absolute_difference_as_percent_of_the_mean_size": 28.2, "mean_absolute_difference_in_changes_between_members_as_percent_of_their_mean_size": 39.1}}}, {"quantity": "the change that the defect makes in an atom's In 3d binding energy, in eV, with the defect in charge 0", "methods_and_checks": ["XPS binding energies by ΔSCF in VASP 6.6.1, with plane waves to 420 eV and PAW potentials, in the screened hybrid HSE06, the meta-GGA r²SCAN and the GGA PBEsol, each self-consistent. A binding energy is the total energy with one core electron taken from one atom, less the ground state's, with the atoms held. The valence electrons relax about the hole. The hole is spherical and has no spin, and the other core electrons are frozen, so there are no multiplets, spin–orbit splittings, satellites or widths. The structures were relaxed beforehand in our DFT code's HSE06. The runs have the one k-point (¼, ¼, ¼). The electron leaves the cell, and the hole's periodic images are removed by this study's own solution of Komsa and Pasquarello's model, with the layers' calculated optical permittivities. That leaves a lone hole at its nearest interface, with the thick layer on each side going on for ever, and with any layer of under 8.5 Å between them as it is. No layer has free carriers. The defect has the lowest form that a search found near its site, from starts that were built by rule or proposed by learned potentials. It's named as it was built, and its bonds show what it became. Only a few of the added and near atoms have a hole. Most near ones were picked for a bond to an added atom or for the largest change of their potential in our DFT code, so they aren't typical. Each charge has the spin that a search for lower electronic states found in our DFT code, and keeps it with the hole. Of the charges that stayed at the defect, those given are up to three that HSE06 has lowest as the Fermi level crosses the upper half of the gap of amorphous In₃GaZn₂O₈, with the one at its top, and the neutral one of a bare O vacancy. None under −4 was tried, and those over +4 only for some impurities and added protons. The defect's own images are removed by that model too, with static permittivities, and its cell is lined up with the clean stack at the far atoms. Each binding energy is calculated as a difference from the same line in a gas. A shift uses no measured value. The valence edge of amorphous In₃GaZn₂O₈ is its bulk's, at the layer's middle in the clean stack, in each functional's own bands, and a crystal's includes spin–orbit coupling. Its distance from this cell's last filled level is our DFT code's, with r²SCAN's for PBEsol. A measurement from the Fermi level is higher by that level's height over the edge. Against measurements, this study's HSE06 values (r²SCAN's at metals) were off on average by 0.32 eV (28.4%) in 55 shifts of atoms at interfaces or defects (with the right sign in 50 of the 51 of 0.3 eV or more), 0.33 eV (12.1%) in 16 shifts between layers (with the right sign in 16 of the 16 of 0.3 eV or more) and 0.42 eV (42% of a typical shift of 1 eV) in 38 lines counted from another element's or from a metal's Fermi level. Our marks are 25% with nine right signs in ten for each of the first two groups, and 0.5 eV for the third. By those, the first misses. Without GeO₂'s values, whose miss led us to change Ge's PAW file, the first group was 0.29 eV (26.6%) off, and the first misses. 49 more measured values have no calculated one. A measured peak's assignment to a bonding is itself often inferred, and some were measured on another shell, as Ga's and Ge's 3d. Of the shifts in the first two groups, In's 2 were 0.20 eV (41%) off, too small. As a test of the frozen core, HSE06's shifts between gas molecules were set against all-electron ΔSCF in PySCF: In 3d was, in one shift, within 0.01 eV (1%). Each value is one atom's, in one small model, and atoms of one bonding differ by a few tenths of an eV in a glass. The core is frozen but for the hole."], "members": [{"member": "a vacancy of O (built at O62), 0.7 Å into the amorphous In₃GaZn₂O₈ from interface 2: In31, 1.6 Å from the defect's centre, with bonds to three O", "HSE06": -0.59, "PBEsol": -0.54}, {"member": "a vacancy of O (built at O231), 1.6 Å into the amorphous In₃GaZn₂O₈ from interface 2: In13, 2.2 Å from the defect's centre, with bonds to five O", "HSE06": -0.21, "r²SCAN": -0.15, "PBEsol": -0.04}]}, {"quantity": "the change that the defect makes in an atom's In 3d binding energy, in eV, with the defect in charge +2", "methods_and_checks": ["XPS binding energies by ΔSCF in VASP 6.6.1, with plane waves to 420 eV and PAW potentials, in the screened hybrid HSE06, the meta-GGA r²SCAN and the GGA PBEsol, each self-consistent. A binding energy is the total energy with one core electron taken from one atom, less the ground state's, with the atoms held. The valence electrons relax about the hole. The hole is spherical and has no spin, and the other core electrons are frozen, so there are no multiplets, spin–orbit splittings, satellites or widths. The structures were relaxed beforehand in our DFT code's HSE06. The runs have the one k-point (¼, ¼, ¼). The electron leaves the cell, and the hole's periodic images are removed by this study's own solution of Komsa and Pasquarello's model, with the layers' calculated optical permittivities. That leaves a lone hole at its nearest interface, with the thick layer on each side going on for ever, and with any layer of under 8.5 Å between them as it is. No layer has free carriers. The defect has the lowest form that a search found near its site, from starts that were built by rule or proposed by learned potentials. It's named as it was built, and its bonds show what it became. Only a few of the added and near atoms have a hole. Most near ones were picked for a bond to an added atom or for the largest change of their potential in our DFT code, so they aren't typical. Each charge has the spin that a search for lower electronic states found in our DFT code, and keeps it with the hole. Of the charges that stayed at the defect, those given are up to three that HSE06 has lowest as the Fermi level crosses the upper half of the gap of amorphous In₃GaZn₂O₈, with the one at its top, and the neutral one of a bare O vacancy. None under −4 was tried, and those over +4 only for some impurities and added protons. The defect's own images are removed by that model too, with static permittivities, and its cell is lined up with the clean stack at the far atoms. Each binding energy is calculated as a difference from the same line in a gas. A shift uses no measured value. The valence edge of amorphous In₃GaZn₂O₈ is its bulk's, at the layer's middle in the clean stack, in each functional's own bands, and a crystal's includes spin–orbit coupling. Its distance from this cell's last filled level is our DFT code's, with r²SCAN's for PBEsol. A measurement from the Fermi level is higher by that level's height over the edge. Against measurements, this study's HSE06 values (r²SCAN's at metals) were off on average by 0.32 eV (28.4%) in 55 shifts of atoms at interfaces or defects (with the right sign in 50 of the 51 of 0.3 eV or more), 0.33 eV (12.1%) in 16 shifts between layers (with the right sign in 16 of the 16 of 0.3 eV or more) and 0.42 eV (42% of a typical shift of 1 eV) in 38 lines counted from another element's or from a metal's Fermi level. Our marks are 25% with nine right signs in ten for each of the first two groups, and 0.5 eV for the third. By those, the first misses. Without GeO₂'s values, whose miss led us to change Ge's PAW file, the first group was 0.29 eV (26.6%) off, and the first misses. 49 more measured values have no calculated one. A measured peak's assignment to a bonding is itself often inferred, and some were measured on another shell, as Ga's and Ge's 3d. Of the shifts in the first two groups, In's 2 were 0.20 eV (41%) off, too small. As a test of the frozen core, HSE06's shifts between gas molecules were set against all-electron ΔSCF in PySCF: In 3d was, in one shift, within 0.01 eV (1%). Each value is one atom's, in one small model, and atoms of one bonding differ by a few tenths of an eV in a glass. The core is frozen but for the hole."], "members": [{"member": "a vacancy of O (built at O62), 0.7 Å into the amorphous In₃GaZn₂O₈ from interface 2: In31, 2.4 Å from the defect's centre, with bonds to five O", "note": "Going by the potential at this atom in our DFT code's HSE06, a cell of twice the area would add -0.13 eV to its line.", "HSE06": 0.67, "r²SCAN": 0.62, "PBEsol": 0.55}, {"member": "a vacancy of O (built at O231), 1.6 Å into the amorphous In₃GaZn₂O₈ from interface 2: In13, 2.4 Å from the defect's centre, with bonds to five O", "note": "With the defect in charge +2, 5 bonds beyond the defect's own atoms have formed or broken, so the changes include a rearrangement of the stack.", "HSE06": 0.72, "r²SCAN": 0.64, "PBEsol": 0.59}], "agreement": {"margin": 0.1, "all methods": {"on_each_member's_sign": {"agree": 2, "disagree": 0}, "on_each_pair's_order": {"agree": 0, "disagree": 0, "too_close_to_tell": 1}}, "r²SCAN against HSE06": {"on_each_member's_sign": {"agree": 2, "disagree": 0}, "on_each_pair's_order": {"agree": 0, "disagree": 0, "too_close_to_tell": 1}, "mean_difference": -0.065, "mean_absolute_difference_as_percent_of_the_mean_size": 9.4, "mean_absolute_difference_in_changes_between_members_as_percent_of_their_mean_size": null}, "PBEsol against HSE06": {"on_each_member's_sign": {"agree": 2, "disagree": 0}, "on_each_pair's_order": {"agree": 0, "disagree": 0, "too_close_to_tell": 1}, "mean_difference": -0.125, "mean_absolute_difference_as_percent_of_the_mean_size": 18.0, "mean_absolute_difference_in_changes_between_members_as_percent_of_their_mean_size": null}}}]}